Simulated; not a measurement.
{"formula": "CsHgI", "space_group": "P-3m1", "property": "electric field gradients and quadrupole couplings", "method": {"name": "r²SCAN+rVV10", "program": "dft", "known_error": "These runs use's own PAW data, which differ from the ground state's."}, "notes": ["The gradients are for atoms at rest. Vzz is the tensor's principal value of largest size. A coupling is the size of eQVzz/h, for the isotope's tabulated quadrupole moment Q (Stone, IAEA, INDC(NDS)-0833, 2021).", "Spin–orbit coupling is left out, which can move the gradients at and beside Hg and I. In our tests it moved some heavy elements' by next to nothing, and Bi's in Bi₂Se₃ by over half.", "We haven't compared a gradient at Hg with measurement, so the known error doesn't cover it.", "The remaining notes are on the crystal's structure and ground state.", "The gap in r²SCAN+rVV10 is typically 20 to 30% too narrow, by our tests.", "With spin–orbit coupling a gap in r²SCAN+rVV10 is usually too narrow, so it needn't be nearer the real one than the gap without."], "values": {"sites": {"Cs": {"Vzz_1e21_V_per_m2": -3.3, "asymmetry": 0.0, "isotope": "133Cs", "quadrupole_coupling_size_MHz": 0.273, "highest_NQR_line_MHz": 0.059}, "Hg": {"Vzz_1e21_V_per_m2": -2.02, "asymmetry": 0.0, "Vzz_axis": "along c (towards a neighbouring Hg)", "isotope": "201Hg", "quadrupole_coupling_size_MHz": 18.9, "highest_NQR_line_MHz": 9.45}, "I": {"Vzz_1e21_V_per_m2": -2.15, "asymmetry": 0.0, "isotope": "127I", "quadrupole_coupling_size_MHz": 35.8, "highest_NQR_line_MHz": 10.7}}}, "structure": {"cell": {"a": 6.644, "c": 7.476}, "sites": [["Cs", "2d", "1/3", "2/3", 0.243], ["Hg", "2c", 0, 0, 0.28], ["I", "2d", "1/3", "2/3", 0.7427]], "relaxed_in": "r²SCAN+rVV10", "starting_structure": "a calculated one from the Alexandria database"}, "ground_state": {"method": "r²SCAN+rVV10", "program": "dft", "energy_above_hull_meV_per_atom": 164, "magnetic_order": "none"}, "run_times": {"this_property": ["r²SCAN+rVV10 single point with electric field gradients (6 atoms, 144 k-points): 14 s on 4 vCPUs (Intel Xeon)."]}}